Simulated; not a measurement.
{"fragment": "Ta(CH3C(CH2)CH3)(CH3)3Cl", "formula": "TaC7H17Cl", "face": "Al₃Ta(110)", "about": "Part of a network of reactions for the thermal atomic layer deposition of Al3Ta on itself. The slab was cut from the crystal at rev-vdW-DF2's lattice (a = 3.846, c = 8.550 Å), and is 8.1 Å thick, with its lowest 57% of atoms held and Al outermost. In rev-vdW-DF2 it had the lowest surface energy of 23 endings of 9 low-index faces that aren't polar, each in its smallest cell, at chemical potentials midway between those of the film's equilibria with its two neighbouring solids. In rev-vdW-DF2's tests of this slab with Cl, CO and an adatom, a finer k-mesh than the energies' moved an energy of adsorption by up to 0.01 eV (0.7%), a wider cell (where the site was the same) by 0.01 eV (0.6%), and more held layers by 0.04 eV (2.3%), where the percentages are of those energies' mean size.", "method": "Plane-wave PAW DFT. rev-vdW-DF2 made the structures and vibrations, from starts that learned potentials proposed, and r²SCAN+rVV10, optB88-vdW and RPBE are single points on those structures. optB88-vdW is close kin to rev-vdW-DF2, so their agreement shows little, and RPBE has no dispersion, so it binds large fragments too weakly. A star marks what is adsorbed. Each fragment is alone in its cell on a clean face, where a film that grows is crowded and rough. Energies are electronic, with no zero-point energy unless they say so. The slab is Al66Ta18, with its lowest 48 atoms held, in a cell of 1.40 nm² by 27.5 Å, with a dipole correction. Its k-mesh is 2×2 shifted for structures and 3×3 for energies, which are extrapolated from a Gaussian smearing of 0.2 eV. Each energy had a search for lower electronic states. rev-vdW-DF2's also tested for a magnet, and the other methods have spin only where it found one. Free molecules and solids were relaxed in rev-vdW-DF2 too, in cells and meshes of their own, and each method has one cutoff for them and the slab. Atoms count as bonded within 1.22 times the sum of their covalent radii plus 0.1 Å, and hollows of different stacking aren't told apart. Wavenumbers are with the slab held still, so by the reduced mass the stretch of a bond to one of its atoms is too low, by up to about half where that atom is much the lighter.", "search": "The learned potential PET-MAD relaxed 112 starts, which were made by docking it at random sites. It then tried 96 changes to the lowest. Another learned potential relaxed 144 more starts. DFT relaxed 2 of the proposed structures.", "known_errors": ["Against 9 binding energies of H, O and small molecules on Ru, Rh and Ir, derived from measurements, the mean absolute error was 0.33 eV (29% of the mean size) in rev-vdW-DF2, 0.49 (43%) in r²SCAN+rVV10, 0.33 (29%) in optB88-vdW and 0.29 (25%) in RPBE. In rev-vdW-DF2, all of them were too strong. RPBE's error is mostly that of NH₃ and two alkanes, which it binds too weakly or not at all. In rev-vdW-DF2, 7 differences between them of over 0.2 eV (0.61 on average) were 25% off, and 100% had the right sign. So rev-vdW-DF2 missed our pass mark (0.2 eV and 25%, with differences under 50% off and 85% right in sign). Trends between faces are barely tested. No measured case had a halogen, a precursor or a large ligand, or was on Mo or a compound.", "In all 26 whole reactions that were checked against tabulated enthalpies (of metal halides, carbonyls and RuO₄), all four methods put the way from the gaseous precursor to the film too far uphill, by a mean 1.6 to 1.9 eV a molecule (47% to 57% of the mean size). Their spread doesn't show this error, and how it's shared among the steps is unknown.", "A random 75 early fragments were searched again, about three times as hard and from another seed. In rev-vdW-DF2 that found a state over 0.1 eV lower (3% of a mean formation energy) in 6 of them, by at most 0.8 eV. The larger ones among them had had about 50 to 65 starts on PET-MAD, where later ones have 112."], "first_starts_that_became_something_else_on_PET-MAD": {"Ta(CH3C(CH2)CH3)(CH3)2Cl* + CH3*": 25, "Ta(CH3)3Cl* + CH3C(CH2)CH3*": 18, "Ta(CH3C(CH2)CH3)(CH3)3* + Cl*": 15, "Ta(CH3C(CH2)CH3)(CH3)Cl* + 2 CH3*": 2, "others": 2}, "formation_energy_eV": {"reaction": "Ta(solid) + 7 CH4(g) + HCl(g) → Ta(CH3C(CH2)CH3)(CH3)3Cl* + 6 H2(g)", "rev-vdW-DF2": 4.03, "r²SCAN+rVV10": 4.31, "optB88-vdW": 3.79, "RPBE": 6.8, "range": "3.01 eV, 64% of their mean size (0.52 eV without RPBE)", "signs": "agree"}, "in_rev-vdW-DF2": {"bonded": "Ta to 5 Al; C to 1 Al (×4); H to 1 Al (×2); Cl to 1 Al", "bonds_to_the_slab_Å": {"Ta1–Al(s)": [2.78, 2.81, 2.87, 2.9, 3.15], "C2–Al(s)": [2.08], "C5–Al(s)": [2.06], "C14–Al(s)": [2.21], "H16–Al(s)": [2.01], "C18–Al(s)": [2.21], "H21–Al(s)": [2.0], "Cl26–Al(s)": [2.3]}, "own_bonds_Å": {"Ta1–C2": 2.57, "Ta1–H4": 2.15, "C2–C5": 1.56, "C5–C6": 1.54, "C5–C10": 1.53, "Ta1–C14": 2.38, "Ta1–C18": 2.39, "Ta1–C22": 2.28, "Ta1–Cl26": 2.61}, "bader_charge_e": -2.6, "bader_charges_e": {"Ta1": 1.26, "C2": -0.69, "C5": -0.52, "C6": 0.01, "C10": 0.01, "C14": -0.63, "C18": -0.65, "C22": -0.35, "Cl26": -0.78}, "work_function_eV": {"clean": 4.01, "with_it": 4.3}, "largest_move_of_a_slab_atom_Å": 0.18, "poses_and_their_eV_above_it_on_the_structures_mesh": [["Ta to 5 Al; C to 1 Al (×4); H to 1 Al (×2); Cl to 1 Al", 0.0], ["Ta to 2 Al; C to 1 Al (×2); Cl to 1 Al", 0.27]], "structure_Å": "Ta1 0.00 0.00 1.64; C2 -1.70 1.86 2.15; H3 -1.16 2.44 2.91; H4 -1.76 0.82 2.56; C5 -3.19 2.32 2.09; C6 -4.07 1.37 2.91; H7 -5.12 1.72 2.95; H8 -4.08 0.35 2.49; H9 -3.71 1.31 3.96; C10 -3.29 3.74 2.67; H11 -4.31 4.13 2.61; H12 -2.98 3.74 3.74; H13 -2.62 4.44 2.15; C14 -1.41 -1.81 2.27; H15 -0.80 -2.27 3.05; H16 -1.91 -2.70 1.80; H17 -2.26 -1.28 2.73; C18 1.71 -1.53 2.31; H19 2.50 -0.84 2.65; H20 1.21 -1.97 3.17; H21 2.30 -2.41 1.92; C22 -0.05 0.08 3.92; H23 -0.24 1.11 4.26; H24 -0.81 -0.56 4.39; H25 0.93 -0.21 4.33; Cl26 1.66 1.87 2.37; Al(s) 0.19 0.15 -1.16; Al(s) 1.55 2.27 0.11; Al(s) -1.17 -1.98 0.08; Al(s) -1.15 2.22 0.17; Al(s) 1.50 -1.93 0.15; Al(s) -3.92 2.26 0.17"}, "run_times": ["a search for a fragment's poses with the learned potential PET-MAD (110 atoms): 1,087 s on 16 vCPUs (Intel Xeon).", "relaxations with a learned potential, and not DFT (110 atoms): 23 s on one shared H100.", "rev-vdW-DF2 relaxation of a slab, 3 runs (84 to 110 atoms): 35 to 765 s each on 16 vCPUs (AMD EPYC, Intel Xeon).", "rev-vdW-DF2 single point on a slab, with a search for lower electronic states, 3 runs (84 to 110 atoms): 17 to 609 s each on 16 vCPUs (AMD EPYC, Intel Xeon).", "r²SCAN+rVV10 single point on a slab, with a search for lower electronic states, 2 runs (84 to 110 atoms): 101 to 334 s each on 16 vCPUs (AMD EPYC, Intel Xeon).", "optB88-vdW single point on a slab, with a search for lower electronic states, 2 runs (84 to 110 atoms): 38 to 124 s each on 16 vCPUs (AMD EPYC, Intel Xeon).", "RPBE single point on a slab, with a search for lower electronic states, 2 runs (84 to 110 atoms): 43 to 53 s each on 16 vCPUs (AMD EPYC).", "rev-vdW-DF2 force constants of an adsorbate by finite differences in the DFT code, 5 runs (110 atoms): 522 to 1,187 s each on 16 vCPUs (AMD EPYC, Intel Xeon)."]}